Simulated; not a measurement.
{"formula": "Zn(OH)2", "space_group": "P2_12_12_1", "property": "phonon spectrum", "method": {"name": "harmonic phonons by finite displacements in r²SCAN", "program": "The DFT code for the forces and phonopy 4.13 for the dynamical matrices, with our own scripts for the force constants, their interpolation and the sums", "known_error": "In our tests of r²SCAN on insulators without moments, the highest optical frequency at Γ, without any longitudinal shift, was typically 1.3% from the measured one (91 crystals) and the entropy at 298 K 1.2% (62), with nine in ten within about 6 and 4%, but one soft polar mode was 30% too low. Those tests had phonopy's usual interpolation, and not this one, which hasn't been tested against measurement. It's least sure for the softest sound waves, which it can make too stiff or too soft, and so for the displacements, above all in layers, chains or molecules."}, "notes": ["The force constants are from frozen waves at 8 distinct wavevectors, on a superlattice that is at least 9 Å across.", "The LO–TO splitting is from Born charges and ε∞ found by perturbation theory with r²SCAN.", "The optical frequencies at Γ are without the shift of the longitudinal modes.", "On a superlattice under 10 Å across the displacements may be off by 5% or more, since it has few of the long waves on which they rest.", "The sums over the modes are given whether or not the crystal survives to each temperature, and leave out anharmonicity and thermal expansion.", "An instability between the calculated wavevectors could be missed, as could a weak one to a uniform strain.", "The Debye temperature is that of a Debye spectrum with the same mean frequency, and can lie far from the usual one, which rests on the sound waves.", "Wavevectors q are in the reciprocal axes of the conventional cell.", "The remaining notes are on the crystal's structure and ground state.", "The gap in r²SCAN is typically 20 to 30% too narrow, by our tests."], "structure": {"cell": {"a": 4.834, "b": 5.075, "c": 8.533}, "sites": [["Zn", "4a", 0.0717, 0.1471, 0.1238], ["O", "4a", 0.1155, 0.6176, 0.5789], ["O", "4a", 0.1759, 0.8175, 0.2238], ["H", "4a", 0.0325, 0.1391, 0.8427], ["H", "4a", 0.2487, 0.68, 0.1537]], "relaxed_in": "r²SCAN", "starting_structure": "a measured one, of the deuterated compound, from the Crystallography Open Database"}, "values": {"has_imaginary_modes": false, "highest_frequency_cm-1": 3418, "optical_frequencies_at_gamma_cm-1": [57, 88, 113, 125, 127, 136, 139, 148, 152, 158, 194, 210, 218, 254, 256, 270, 286, 374, 376, 382, 385, 393, 407, 415, 415, 476, 482, 484, 484, 502, 549, 550, 558, 782, 795, 840, 857, 923, 934, 1015, 1026, 1075, 1075, 1108, 1119, 1146, 1147, 1162, 1166, 3245, 3246, 3297, 3312, 3331, 3354, 3365, 3381], "highest_longitudinal_frequency_at_gamma_cm-1": 3418, "frequencies_at_zone_boundary_cm-1": {"q = (0, 0, 1/2)": [40, 40, 54, 54, 85, 85, 130, 130, 134, 134, 152, 152, 172, 172, 220, 220, 262, 262, 279, 279, 377, 377, 389, 389, 401, 401, 415, 415, 479, 479, 484, 484, 548, 548, 557, 557, 788, 788, 850, 850, 928, 928, 1022, 1022, 1075, 1075, 1115, 1115, 1147, 1147, 1164, 1164, 3246, 3246, 3313, 3313, 3357, 3357, 3377, 3377], "q = (0, 1/2, 1/2)": [57, 57, 64, 64, 113, 113, 117, 117, 145, 145, 159, 159, 193, 193, 206, 206, 262, 262, 267, 267, 369, 369, 392, 392, 418, 418, 425, 425, 485, 485, 488, 488, 521, 521, 542, 542, 805, 805, 817, 817, 990, 990, 992, 992, 1084, 1084, 1094, 1094, 1160, 1160, 1165, 1165, 3272, 3272, 3273, 3273, 3358, 3358, 3393, 3393], "q = (1/2, 0, 1/2)": [58, 58, 68, 68, 109, 109, 121, 121, 140, 140, 146, 146, 183, 183, 198, 198, 250, 250, 289, 289, 384, 384, 390, 390, 410, 410, 423, 423, 489, 489, 492, 492, 518, 518, 547, 547, 787, 787, 856, 856, 937, 937, 1008, 1008, 1081, 1081, 1114, 1114, 1155, 1155, 1155, 1155, 3246, 3246, 3322, 3322, 3364, 3364, 3368, 3368], "q = (1/2, 0, 0)": [60, 60, 79, 79, 101, 101, 123, 123, 126, 126, 155, 155, 179, 179, 205, 205, 249, 249, 290, 290, 376, 376, 399, 399, 407, 407, 423, 423, 487, 487, 494, 494, 516, 516, 547, 547, 788, 788, 855, 855, 937, 937, 1009, 1009, 1079, 1079, 1116, 1116, 1153, 1153, 1159, 1159, 3246, 3246, 3329, 3329, 3346, 3346, 3380, 3380], "q = (0, 1/2, 0)": [65, 65, 76, 76, 100, 100, 119, 119, 134, 134, 167, 167, 189, 189, 212, 212, 261, 261, 267, 267, 370, 370, 389, 389, 418, 418, 428, 428, 483, 483, 490, 490, 520, 520, 542, 542, 804, 804, 819, 819, 988, 988, 994, 994, 1083, 1083, 1097, 1097, 1154, 1154, 1172, 1172, 3271, 3271, 3276, 3276, 3355, 3355, 3395, 3395], "q = (1/2, 1/2, 0)": [81, 81, 83, 83, 107, 107, 111, 111, 127, 127, 155, 155, 194, 194, 201, 201, 263, 263, 282, 282, 374, 374, 389, 389, 421, 421, 428, 428, 486, 486, 486, 486, 528, 528, 530, 530, 808, 808, 809, 809, 990, 990, 994, 994, 1084, 1084, 1089, 1089, 1155, 1155, 1167, 1167, 3268, 3268, 3273, 3273, 3375, 3375, 3379, 3379], "q = (1/2, 1/2, 1/2)": [85, 85, 85, 85, 108, 108, 108, 108, 141, 141, 141, 141, 196, 196, 196, 196, 274, 274, 274, 274, 382, 382, 382, 382, 424, 424, 424, 424, 487, 487, 487, 487, 529, 529, 529, 529, 809, 809, 809, 809, 992, 992, 992, 992, 1086, 1086, 1086, 1086, 1161, 1161, 1161, 1161, 3270, 3270, 3270, 3270, 3377, 3377, 3377, 3377]}, "dispersion_cm-1": {"(ζ, 0, 0)": {"ζ = 0": [0, 0, 0, 57, 88, 113, 125, 127, 136, 139, 152, 152, 158, 194, 218, 225, 256, 270, 275, 286, 377, 382, 385, 392, 393, 407, 415, 431, 476, 484, 484, 502, 508, 549, 550, 558, 795, 800, 840, 857, 923, 934, 1015, 1026, 1075, 1075, 1108, 1119, 1147, 1162, 1162, 1166, 3245, 3245, 3297, 3331, 3354, 3365, 3380, 3381], "ζ = 1/4*": [37, 48, 67, 74, 88, 99, 121, 122, 137, 143, 150, 151, 163, 194, 208, 220, 252, 255, 279, 296, 376, 378, 394, 395, 403, 407, 416, 428, 480, 486, 488, 500, 509, 536, 548, 553, 792, 792, 848, 857, 930, 935, 1010, 1019, 1077, 1078, 1111, 1117, 1150, 1158, 1161, 1162, 3246, 3246, 3309, 3335, 3344, 3363, 3378, 3380], "ζ = 1/2": [60, 60, 79, 79, 101, 101, 123, 123, 126, 126, 155, 155, 179, 179, 205, 205, 249, 249, 290, 290, 376, 376, 399, 399, 407, 407, 423, 423, 487, 487, 494, 494, 516, 516, 547, 547, 788, 788, 855, 855, 937, 937, 1009, 1009, 1079, 1079, 1116, 1116, 1153, 1153, 1159, 1159, 3246, 3246, 3329, 3329, 3346, 3346, 3380, 3380]}, "(0, ζ, 0)": {"ζ = 0": [0, 0, 0, 57, 88, 113, 125, 127, 139, 140, 148, 152, 158, 203, 210, 218, 254, 256, 286, 301, 374, 377, 382, 386, 393, 415, 415, 430, 476, 482, 484, 502, 503, 550, 550, 558, 782, 795, 840, 862, 923, 953, 1015, 1026, 1075, 1093, 1108, 1119, 1146, 1147, 1162, 1168, 3245, 3265, 3297, 3312, 3331, 3354, 3365, 3418], "ζ = 1/4*": [35, 39, 74, 82, 87, 104, 114, 121, 132, 141, 158, 159, 169, 205, 207, 217, 252, 261, 279, 285, 370, 371, 384, 392, 404, 416, 422, 432, 480, 482, 485, 499, 507, 540, 545, 550, 788, 802, 828, 840, 953, 965, 1009, 1018, 1077, 1094, 1099, 1105, 1150, 1158, 1160, 1171, 3253, 3268, 3288, 3295, 3340, 3363, 3371, 3412], "ζ = 1/2": [65, 65, 76, 76, 100, 100, 119, 119, 134, 134, 167, 167, 189, 189, 212, 212, 261, 261, 267, 267, 370, 370, 389, 389, 418, 418, 428, 428, 483, 483, 490, 490, 520, 520, 542, 542, 804, 804, 819, 819, 988, 988, 994, 994, 1083, 1083, 1097, 1097, 1154, 1154, 1172, 1172, 3271, 3271, 3276, 3276, 3355, 3355, 3395, 3395]}, "(0, 0, ζ)": {"ζ = 0": [0, 0, 0, 57, 88, 117, 127, 127, 136, 139, 148, 152, 158, 194, 210, 225, 254, 269, 270, 286, 374, 382, 385, 391, 393, 407, 415, 415, 476, 482, 484, 484, 549, 549, 557, 558, 782, 797, 840, 857, 923, 934, 1015, 1028, 1075, 1075, 1111, 1119, 1146, 1149, 1162, 1166, 3245, 3245, 3312, 3314, 3354, 3365, 3368, 3381], "ζ = 1/4*": [22, 28, 43, 54, 76, 115, 123, 130, 134, 137, 150, 152, 161, 186, 214, 224, 257, 267, 272, 284, 374, 380, 387, 390, 396, 405, 415, 415, 477, 481, 484, 485, 549, 549, 557, 558, 784, 794, 843, 855, 924, 932, 1017, 1026, 1075, 1075, 1112, 1117, 1146, 1148, 1163, 1165, 3245, 3246, 3312, 3314, 3355, 3361, 3372, 3380], "ζ = 1/2": [40, 40, 54, 54, 85, 85, 130, 130, 134, 134, 152, 152, 172, 172, 220, 220, 262, 262, 279, 279, 377, 377, 389, 389, 401, 401, 415, 415, 479, 479, 484, 484, 548, 548, 557, 557, 788, 788, 850, 850, 928, 928, 1022, 1022, 1075, 1075, 1115, 1115, 1147, 1147, 1164, 1164, 3246, 3246, 3313, 3313, 3357, 3357, 3377, 3377]}}, "density_of_states": {"bin_width_cm-1": 200, "percent_of_modes": [24, 17, 20, 2, 8, 16, 0, 0, 0, 0, 0, 0, 0, 0, 0, 0, 13, 0]}, "mean_frequency_cm-1": 887, "mean_frequency_by_element_cm-1": {"Zn": 178, "O": 428, "H": 1700}, "debye_temperature_of_the_mean_frequency_K": 1702, "widest_gap_cm-1": 2073, "branch_groups": [{"branches": 16, "range_cm-1": [0, 225], "kinetic_energy_percent": {"Zn": 59, "O": 39}}, {"branches": 4, "range_cm-1": [249, 301], "kinetic_energy_percent": {"O": 86, "Zn": 11}}, {"branches": 8, "range_cm-1": [369, 433], "kinetic_energy_percent": {"O": 79, "Zn": 17}}, {"branches": 8, "range_cm-1": [476, 558], "kinetic_energy_percent": {"O": 86}}, {"branches": 4, "range_cm-1": [782, 862], "kinetic_energy_percent": {"H": 94}}, {"branches": 4, "range_cm-1": [923, 1028], "kinetic_energy_percent": {"H": 96}}, {"branches": 4, "range_cm-1": [1075, 1119], "kinetic_energy_percent": {"H": 95}}, {"branches": 4, "range_cm-1": [1146, 1172], "kinetic_energy_percent": {"H": 95}}, {"branches": 8, "range_cm-1": [3245, 3418], "kinetic_energy_percent": {"H": 94}}], "zero_point_energy_meV_per_atom": 165.0, "vibrational_free_energy_meV_per_atom": {"50 K": 165, "100 K": 163, "200 K": 156, "298 K": 143, "600 K": 78, "1000 K": -53}, "vibrational_entropy_J_per_K_mol_atoms": {"50 K": 1.4, "100 K": 4.3, "200 K": 10.0, "298 K": 14.9, "600 K": 26.2, "1000 K": 36.3}, "isochoric_heat_capacity_J_per_K_mol_atoms": {"50 K": 2.7, "100 K": 6.0, "200 K": 10.6, "298 K": 13.7, "600 K": 18.5, "1000 K": 20.9}, "isochoric_specific_heat_at_298_K_J_per_g_K": 0.687, "mean_on_site_force_constant_N_per_m": {"Zn": 195, "O": 372, "H": 245}, "rms_displacement_along_one_axis_at_298_K_Å": {"Zn": 0.111, "O": 0.116, "H": 0.157}, "rms_displacement_along_one_axis_at_0_K_Å": {"Zn": 0.047, "O": 0.064, "H": 0.126}, "rms_displacement_by_axis_at_298_K_Å": {"Zn": {"a": 0.112, "b": 0.112, "c": 0.108}, "O": {"a": 0.117, "b": 0.118, "c": 0.115}, "H": {"a": 0.158, "b": 0.163, "c": 0.15}}}, "measured": ["Measured: heat capacity 17.3 cal/(mol K) (298 K).", "Measured: heat capacity 17.3 cal/(mol K), or 14.5 J/(K·mol of atoms) (298 K).", "Measured: standard entropy 81.2 J/(mol K) (single crystal, 298 K).", "Measured: standard entropy 81.6 J/(mol K) (298 K).", "Measured: standard entropy 81.2 J/(mol K), or 16.2 J/(K·mol of atoms) (single crystal, 298 K)."], "ground_state": {"method": "r²SCAN", "program": "dft", "energy_above_hull_meV_per_atom": 0, "magnetic_order": "none"}, "notes_on_the_results": {"notes": ["For the interpolation, each force constant, apart from the dipoles' part, which is summed by Ewald's method, is shared among its pair's periodic images, with weights that fall as the seventh power of their distance, and the shares are then adjusted to meet Born and Huang's conditions of rotational invariance and zero stress. That leaves the modes at the superlattice's own wavevectors as they were calculated.", "The zone's boundary is listed only where a wave doubles the cell. The softest mode there has 65% of its kinetic energy on Zn and 33% on O, and moves the atoms mostly along b.", "The dispersion's lines are in the reciprocal axes of the conventional cell, and run from Γ up to the wave that doubles the primitive cell. A point with * is interpolated, which is least sure for the lowest branches, and can make a real mode imaginary, or an imaginary one real. At ζ = 0 the longitudinal modes have their shift for that direction. On a superlattice under 10 Å across, a low mode with * can be off by half or more, as one was in our test of HfVGe."]}, "run_times": {"this_property": ["r²SCAN single point (20 atoms, 96 k-points): 21 s on 4 vCPUs (AMD EPYC).", "r²SCAN single point, 135 runs: from 5 s (20 atoms, 96 k-points) to 16 s (40 atoms, 48 k-points) on 16 vCPUs (AMD EPYC), summing to 26 min.", "r²SCAN DFPT permittivity and Born charges with their ground state (20 atoms, 48 k-points, further k-points of its own for the field's response): 11 s on 16 vCPUs (AMD EPYC).", "phonopy, phonon spectrum and thermal properties from given force constants (20 atoms): 4 s on 4 vCPUs (AMD EPYC).", "phonopy, phonon spectrum and thermal properties from given force constants (20 atoms): 31 s on 1 vCPU (Intel Xeon).", "phonopy, phonon density of states from given force constants (20 atoms): 8 s on 1 vCPU (Intel Xeon).", "phonopy, phonon dispersion from given force constants (20 atoms): 1 s on 1 vCPU (Intel Xeon).", "Together these used 7.0 vCPU-hours."]}}